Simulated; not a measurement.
{"formula": "HgS", "space_group": "P3_221", "property": "orbital make-up of the electronic states", "method": {"name": "r²SCAN+rVV10, with Löwdin's projections of the states", "program": "our DFT code", "known_error": "In our tests on 61 crystals, our DFT code and VASP agreed within 0.05 eV on a centre and 1 point on a share nine times in ten, but another choice of orbitals often changes a share by 10 to 60% of itself, and typically moves a centre by 0.1 eV, or by 0.3 for an early metal's d and 0.7 for a metal's p."}, "notes": ["Our DFT code projects the states on free atoms' orbitals, made orthogonal by Löwdin's method, and our own script averages over energy, so counts and shares are approximate.", "A shell's centre is the mean energy of the middle 80% of its filled states, over all its element's atoms, and its marks are the means around their 10% and 90% points. Its count includes its share of the bonds, so a formally empty shell has one too.", "Energies are from the valence-band top, and states are counted down to −17 eV. A shell may have gaps between its marks, so its centre is a mean and needn't be a level. Weight in a distant band can pull a mark far out, and the centre too.", "The shares of the highest filled and the lowest empty state are means over any states that are degenerate with them. Those within 0.3 eV can differ, since a flatter band nearby can outweigh that state.", "These states are calculated without spin–orbit coupling, which would split Hg 5d.", "The remaining notes are on the crystal's structure and ground state.", "The gap in r²SCAN+rVV10 is typically 20 to 30% too narrow, by our tests."], "caution": "Some of these results are doubtful; see the notes after them.", "values": {"filled_shells": {"Hg 5d": {"electrons_per_atom": 9.9, "centre_eV": -6.37, "lower_mark_eV": -7.2, "upper_mark_eV": -5.4}, "S 3p": {"electrons_per_atom": 5.0, "centre_eV": -2.39, "lower_mark_eV": -6.2, "upper_mark_eV": -0.6}}, "shares_within_0.3_eV_of_the_valence_band_top_percent": {"S 3p": 86, "Hg 5d": 9, "the rest": 5}, "shares_within_0.3_eV_of_the_conduction_band_bottom_percent": {"S 3p": 42, "Hg 5d": 10, "the rest": 49}, "shares_of_the_highest_filled_state_percent": {"S 3p": 87, "Hg 5d": 10, "the rest": 3}, "shares_of_the_lowest_empty_state_percent": {"S 3p": 45, "Hg 5d": 12, "the rest": 43}}, "structure": {"cell": {"a": 4.161, "c": 9.533}, "sites": [["Hg", "3a", 0.277, 0, "2/3"], ["S", "3b", 0.5075, 0, "1/6"]], "relaxed_in": "r²SCAN+rVV10", "starting_structure": "a measured one from the Crystallography Open Database"}, "ground_state": {"method": "r²SCAN+rVV10", "program": "our DFT code", "energy_above_hull_meV_per_atom": 0, "magnetic_order": "none"}, "notes_on_the_results": {"notes": ["The rest of the states lies in shells that aren't named, such as most elements' outer s, or in no orbital, as between the atoms. At the conduction-band bottom it is so large that the named shells are a poor description. Most metals' empty p shells aren't projected on, so their neighbours' counts and shares take in part of that weight."]}, "run_times": {"this_property": ["Our DFT code, r²SCAN+rVV10 single point with density of states (6 atoms, 147 k-points, 1,350-point k-mesh for the density of states): 10 s on 16 vCPUs (AMD EPYC)."]}}